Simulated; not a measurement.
{"formula": "ScFe2BP", "space_group": "I4mm", "property": "electric field gradients and quadrupole couplings", "method": {"name": "r²SCAN", "program": "dft", "known_error": "In our tests on 74 crystals, none a known magnet or with a U, 83 quadrupole couplings lay typically 10% from the measured ones, but small ones can be far off, and in four salts with nearly degenerate d orbitals Fe's Mössbauer splittings were mostly 1.6 to 3 times too large."}, "notes": ["The gradients are for atoms at rest. Vzz is the tensor's principal value of largest size. A coupling is the size of eQVzz/h, for the isotope's tabulated quadrupole moment Q (Stone, IAEA, INDC(NDS)-0833, 2021).", "The gradients are those of the magnetic state, whose order, uneven filling of the orbitals or slight distortion can give a site a gradient or an asymmetry that the structure's symmetry forbids. Where it makes a site's atoms differ, the largest is given. An NQR line leaves out the hyperfine field of that order, which would split it.", "The remaining notes are on the crystal's structure and ground state.", "r²SCAN puts the magnetic metals Cr, Fe and Co too low in energy beside many of their compounds, so one that has been made can seem unstable, most of all where that element is among its competing phases.", "r²SCAN can give a metal moments that are too large, or that the real one lacks, and can choose the wrong order."], "caution": "Some of these results are doubtful; see the notes after them.", "values": {"sites": {"Sc": {"Vzz_1e21_V_per_m2": -1.63, "asymmetry": 0.0, "isotope": "45Sc", "quadrupole_coupling_size_MHz": 8.67, "highest_NQR_line_MHz": 1.86}, "Fe": {"Vzz_1e21_V_per_m2": -1.12, "asymmetry": 0.69}, "B": {"Vzz_1e21_V_per_m2": 0.19, "asymmetry": 0.0, "Vzz_axis": "along c (towards a neighbouring P)", "isotope": "11B", "quadrupole_coupling_size_MHz": 0.191, "highest_NQR_line_MHz": 0.095}, "P": {"Vzz_1e21_V_per_m2": 1.76, "asymmetry": 0.0}}}, "structure": {"cell": {"a": 3.539, "c": 9.597}, "sites": [["Sc", "2a", 0, 0, 0], ["Fe", "4b", 0, 0.5, 0.2385], ["B", "2a", 0, 0, 0.6025], ["P", "2a", 0, 0, 0.3973]], "relaxed_in": "r²SCAN", "starting_structure": "a calculated one from the Open Quantum Materials Database"}, "ground_state": {"method": "r²SCAN", "program": "dft", "energy_above_hull_meV_per_atom": 143, "magnetic_order": "ferromagnetic"}, "notes_on_the_results": {"notes": ["By Löwdin's projections, B's p orbital along the axis of Vzz holds 0.93 electrons, and the two across it 1.02 each on average. These counts move charge from anions to cations, so they compare only between sites with like neighbours, and to about 0.03 electron. In our tests an imbalance of under 0.2 electron followed the gradient poorly.", "At Sc, Fe and P, a coarser mesh of k-points may change the gradient by up to a quarter, or by 0.04 × 10²¹ V/m² where it is small."]}, "run_times": {"this_property": ["r²SCAN single point with electric field gradients (5 atoms, 6,561 k-points, spin-polarised): 67 s on 16 vCPUs (AMD EPYC).", "r²SCAN single point with electric field gradients (5 atoms, 3,087 k-points, spin-polarised): 87 s on 4 vCPUs (AMD EPYC).", "r²SCAN single point (5 atoms, 1,600 k-points, spin-polarised): 60 s on 4 vCPUs (AMD EPYC).", "Together these used 28 vCPU-minutes."]}}